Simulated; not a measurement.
{"formula": "SrAuIn", "space_group": "Pnma", "property": "optical response and colour of a metal", "method": {"name": "r²SCAN", "program": "dft", "known_error": "In our tests on 21 metals, its reflectance near 633 nm missed the measured one by 4 percentage points in the median, but by 19 to 28 in copper, TiN and AuAl₂, and in an earlier test by 38 in VN."}, "notes": ["The spectrum is that of independent particles, without local fields or spin–orbit coupling. The free electrons' damping isn't calculated, but taken as 0.1 eV. The transitions between bands are smeared by 0.1 eV, and their lifetimes, which would smooth peaks and dips, are left out.", "A reflectance is a flat surface's at normal incidence, and the colour is that of its mirror reflection in daylight. They and ε are means over polarisations. The film is free-standing and has that mean ε, and the sunlight is AM1.5G. The sphere is far smaller than the wavelength, and a value for a range is a mean over photon energy. The dip is the lowest clear local minimum from 390 to 750 nm, and its place is only rough.", "r²SCAN puts the filled d bands of Au too high, so any transitions from them begin too low, in a true metal by some tenths of an eV.", "The lowest plasmon is taken as the first energy at which ε₁ rises through zero with an ε₂ under 2, or under 5 if that zero is sharp. The strongest peak of energy loss can lie far higher. Over 8 eV ε₁ often grazes zero, so the plasmon can be many eV wide, and another zero could have counted. Its energy hasn't been tested against measurement."], "values": {"unscreened_plasma_energy_of_free_electrons_eV": 3.34, "least_unscreened_plasma_energy_over_polarisations_eV": 2.75, "polarisation_of_plasmon_and_onset": "along b", "lowest_plasmon_eV": 11.0, "interband_onset_eV": null, "reflectance_percent": {"450 nm": 58, "550 nm": 56, "633 nm": 52, "650 nm": 52}, "permittivity_at_633_nm": {"ε1": -1.1, "ε2": 17}, "dip_in_reflectance": {"wavelength_nm": 650, "reflectance_percent": 52}, "interband_ε2": {"0.5 eV": 48, "0.75 eV": 48, "1 eV": 38, "1.25 eV": 29, "1.5 eV": 19, "2 eV": 17, "3 eV": 9.6, "5 eV": 5.0}, "plasmonic_quality_−ε1/ε2_at_633_nm": 0.06, "colour_CIELAB": {"L*": 79, "a*": -2, "b*": -2, "C*": 3}, "sunlight_absorbed_by_an_opaque_piece_percent": 40, "daylight_through_a_10_nm_film_percent": 25, "width_of_hyperbolic_range_eV": 0.0, "absorption_of_a_small_sphere_in_water_um2_per_um3": {"400 to 700 nm": 19, "700 to 1350 nm": 6.3}, "mean_interband_ε2_from_800_to_2500_nm": 36}, "structure": {"cell": {"a": 7.728, "b": 4.798, "c": 8.504}, "sites": [["Sr", "4c", 0.0256, 0.25, 0.1831], ["Au", "4c", 0.2834, 0.25, 0.884], ["In", "4c", 0.1548, 0.25, 0.5663]], "relaxed_in": "r²SCAN", "starting_structure": "a calculated one from the Materials Project"}, "ground_state": {"method": "r²SCAN", "program": "dft", "energy_above_hull_meV_per_atom": 0, "magnetic_order": "none"}, "notes_on_the_results": {"notes": ["The free electrons' plasma energy is 3.34 eV (2.8 along a, 3.6 along b and 3.6 along c). The plasmon is given for light polarised along b, where the crystal conducts best. That polarisation's ε₁ first rises through zero at 1.65 eV, but with an ε₂ of 16 that is too damped to count as a plasmon. The lowest zero that is sharp, or has little loss, is the plasmon at 11.00 eV.", "Up to 8 eV, the mean ε₂ of the transitions between bands has a local peak of 5.0 at 5.0 eV. For light polarised along b, the ε₂ of the transitions between bands is already over 1 at 0.3 eV, the lowest energy that is looked at, so no onset is given. A clear window, in which it stays under 1 just above the plasmon, is looked for only where the plasmon lies under 5 eV.", "At 633 nm, by axis, ε is −3.7 + 18i along a, −3.3 + 20i along b and 3.6 + 14i along c. Depending on the polarisation, it reflects 56% along a, 57% along b and 43% along c, a contrast of 13 points by the unrounded values.", "Between 0.5 and 5 eV, a small sphere of it in water absorbs with its most prominent peak at 4.35 eV, where its cross-section for each volume is 100 μm² per μm³ and ε is −2.6 + 3.5i for the polarisation that absorbs most. The sphere's plasmon needs ε₁ near −3.5 and a small ε₂.", "From 0.44 eV to 0.94 eV, ε₁ is negative for one polarisation and positive for another, and that is the widest of several such stretches. But to count as hyperbolic it has to be larger in size than ε₂ in both, and no such range is 0.05 eV wide. Within that stretch it comes nearest at 0.57 eV, where ε is 11 + 47i along a, −6.7 + 58i along b and −14 + 57i along c."]}, "run_times": {"this_property": ["r²SCAN single point with independent-particle optics (12 atoms, 192 k-points, 107 empty bands): 39 min on 4 vCPUs (AMD EPYC)."]}}